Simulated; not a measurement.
{"material": "amorphous SiO₂/largely crystalline HfO₂ with an oxide layer of 50% Mg and 50% Sr", "family": "dipole layers between amorphous silica and largely crystalline hafnia", "design": {"dopant": "Mg", "codopant": "Sr", "share": 50}, "added_cations_1e14_per_cm2": {"Mg": 3.63, "Sr": 3.63}, "method": "Learned potentials made this structure. NEP89 quenched the two films, and PET-MAD relaxed them, and then, with every mass set to 25 u, melted the middle of the stack at 5000 K, held it at 3200 K for 4.5 ps, cooled it to 1400 K in 9 ps and then to 100 K, and relaxed it. r²SCAN at 500 eV (PAW, Γ point, dipole correction) then relaxed it for up to 12 steps, towards 0.12 eV/Å. Atoms tagged 0 stayed where the potentials put them, and those tagged 2 moved as one body. The undoped stacks' and crystalline oxides' values were calculated beforehand in the DFT code, with the same PAW files. A threshold shift is the vacuum step of a blank, which is the same stack with a layer of HfO₂, less this stack's.", "check_against_measurements": "This method missed its check: for six elements, differences between mean shifts were 0.32 V off, where 0.25 was allowed and predicting no change gives 0.44. That supports a large change's direction, and not its size. The other quantities are unchecked. Measured with Sr alone, in other stacks: the most negative of five caps of unknown dose (Kirsch et al., Applied Physics Letters, 2008), whose shifts were 0.25 to 0.6 V in size (Sivasubramani et al., VLSI Symposium 2007).", "limits": "There is no silicon channel, gate metal or fixed charge, and the layer was put at the interface by hand. The potentials have no explicit long-range electrostatics. PET-MAD's energies favour large dipoles more than r²SCAN's do, so it probably exaggerates differences between layers. The slab's free faces can set its gap. The melt's height is fixed by an assumed volume for each oxide, which the added thickness mostly repeats.", "note": "This is one small glass. Its step scatters from glass to glass by 0.6 to 1.2 V, depending on the layer, so only the mean of many is a prediction. A state's shares are as the DFT code divides it among the atoms, and another division would give other shares.", "zero_of_the_shifts": "The blank only adds HfO₂ to HfO₂, which should shift nothing, yet its vacuum step lies 0.26 ± 0.05 V from that of the stack with no layer, for an unknown cause. So the zero of these shifts is unsure by about that much, and those from the blank were mostly more negative than the measured ones.", "threshold_shift_of_all_cells_V": {"mean": -0.717, "standard_error": 0.08, "cells": 128, "mean_from_the_stack_with_no_layer": -0.452}, "r2SCAN": {"vacuum_step_hafnia_less_silica_eV": 0.137, "slab_gap_eV": 3.954, "highest_filled_state_shares": {"O": 0.94, "Si": 0.0, "Hf": 0.06, "Mg": 0.0, "Sr": 0.0}, "lowest_empty_state_shares": {"O": 0.68, "Si": 0.26, "Hf": 0.0, "Mg": 0.05, "Sr": 0.01}, "threshold_shift_V": -1.764, "largest_force_left_eV_per_angstrom": 0.213, "dopants": {"Mg": {"effective_coordination_number": 3.86, "oxygen_bond_angstrom": 2.018, "share_of_its_oxygens_on_Si": 0.82, "share_of_its_oxygens_on_Hf": 0.24}, "Sr": {"effective_coordination_number": 5.64, "oxygen_bond_angstrom": 2.577, "share_of_its_oxygens_on_Si": 0.81, "share_of_its_oxygens_on_Hf": 0.38}}, "Si_O_Si_bridges": 39, "oxygens_on_one_Si": 18, "O_O_bonds": 0}, "structure_from_the_learned_potentials": {"cell_angstrom": [10.5, 10.5, 29.0], "elements": "O O O Si O Si Si Si O O O O O O Si O Si Si O O O O O O Si O Si O O Si Si Si O Si O O O Si Si O O O O O O O O Si O O O Si O Si O O O O O O Si O Si O Si O Si O Si O Si O O O O O O O Hf O O O O O O Hf Hf Hf O Hf O Hf O O Hf O O O O O O O O O O Hf O O Hf O O O O Hf O Hf Hf O O O O Hf O Hf O O Hf O O O Hf Hf O O Hf Hf Hf Hf O Hf Hf O O Hf Mg O O O Mg O O O Sr Sr O Mg Mg Sr Sr O", "tags": "1010001111111110011110001100010101011111001110111010111000000010011100001121121121221222111112221212112112221122111122222121122111112122222122211111111111111111", "positions_angstrom": [[6.522, 7.688, 11.344], [4.009, 0.845, 5.96], [1.802, 2.348, 12.425], [4.506, 9.771, 6.075], [3.148, 3.468, 6.428], [2.521, 4.906, 7.024], [3.253, 5.155, 9.989], [9.278, 2.961, 9.505], [3.292, 2.53, 17.926], [4.38, 7.912, 16.005], [10.256, 3.954, 12.991], [7.431, 10.259, 11.884], [1.938, 5.765, 10.669], [6.959, 7.856, 15.537], [2.305, 4.892, 16.201], [4.399, 2.02, 8.32], [7.486, 9.611, 6.267], [4.205, 2.29, 9.921], [4.315, 2.218, 13.172], [3.572, 1.116, 10.812], [8.58, 7.965, 12.673], [7.993, 0.663, 6.125], [10.472, 0.589, 6.51], [8.596, 8.468, 5.852], [7.814, 8.744, 11.493], [6.847, 5.186, 10.269], [9.773, 7.464, 6.408], [3.448, 8.718, 5.364], [9.188, 4.302, 8.538], [3.135, 1.413, 12.432], [3.411, 1.947, 7.023], [5.516, 7.806, 14.795], [0.634, 7.739, 5.519], [0.206, 2.636, 12.24], [2.069, 1.305, 7.681], [9.926, 1.288, 12.836], [0.048, 9.279, 13.796], [1.666, 7.234, 11.383], [9.976, 7.781, 13.459], [8.03, 2.846, 10.548], [2.666, 6.396, 6.316], [0.243, 10.16, 8.905], [8.818, 8.728, 10.164], [3.341, 3.588, 10.346], [0.569, 7.004, 12.545], [9.349, 5.873, 6.335], [5.785, 9.943, 9.906], [9.981, 0.317, 14.164], [0.928, 8.101, 10.235], [8.902, 1.745, 8.404], [5.729, 2.582, 10.463], [9.834, 4.478, 7.049], [4.502, 5.876, 10.75], [6.769, 3.769, 11.112], [0.002, 2.724, 10.532], [1.863, 9.152, 7.204], [10.144, 7.732, 7.985], [6.03, 9.548, 5.494], [9.42, 3.087, 6.244], [0.948, 4.583, 7.198], [9.185, 1.55, 6.803], [3.348, 5.159, 8.381], [5.936, 6.546, 10.348], [7.209, 9.273, 7.829], [2.166, 7.961, 6.09], [1.87, 3.418, 15.602], [10.234, 8.664, 9.338], [3.671, 0.543, 16.332], [1.078, 0.036, 7.566], [4.611, 9.432, 7.673], [5.838, 8.989, 8.627], [5.655, 7.423, 9.016], [1.336, 5.2, 17.547], [6.035, 5.968, 17.94], [1.745, 4.31, 23.584], [5.802, 2.559, 17.992], [8.371, 7.706, 19.49], [4.184, 0.801, 23.634], [9.82, 0.779, 18.396], [3.893, 4.798, 16.491], [1.78, 2.563, 21.627], [0.69, 2.429, 17.917], [1.744, 0.81, 23.58], [6.997, 7.804, 23.584], [0.592, 0.816, 20.03], [5.622, 4.304, 22.11], [0.373, 4.306, 22.108], [8.29, 6.053, 23.208], [0.575, 4.282, 19.91], [7.22, 2.52, 19.447], [5.889, 0.812, 19.922], [1.869, 5.933, 19.482], [6.114, 9.638, 17.809], [4.187, 4.303, 23.634], [5.621, 0.802, 22.111], [9.434, 0.806, 23.636], [1.157, 10.382, 17.717], [1.782, 9.554, 21.626], [9.423, 4.52, 16.046], [9.437, 4.305, 23.634], [8.787, 9.713, 17.849], [1.088, 7.802, 19.819], [9.753, 2.558, 21.818], [3.173, 4.254, 19.766], [8.398, 0.771, 19.862], [8.288, 9.553, 23.21], [9.758, 9.558, 21.82], [4.505, 2.553, 21.821], [7.381, 9.479, 19.459], [5.945, 4.265, 20.0], [7.032, 6.055, 21.625], [9.756, 6.055, 21.815], [3.633, 9.254, 18.539], [4.624, 4.317, 18.32], [5.848, 7.859, 19.92], [9.873, 4.056, 17.828], [8.287, 2.555, 23.211], [4.506, 9.552, 21.818], [7.033, 9.549, 21.627], [6.996, 4.307, 23.581], [1.746, 7.804, 23.578], [4.567, 0.737, 18.252], [1.782, 6.052, 21.622], [1.985, 1.586, 16.437], [3.564, 6.48, 18.656], [4.507, 6.052, 21.818], [0.37, 0.808, 22.111], [8.657, 2.363, 17.909], [3.147, 0.868, 19.761], [8.398, 4.528, 19.14], [1.93, 9.673, 19.458], [2.013, 2.589, 19.557], [9.438, 7.803, 23.63], [8.533, 0.17, 14.884], [0.373, 7.804, 22.106], [5.625, 7.802, 22.111], [3.037, 6.052, 23.206], [3.036, 2.554, 23.209], [4.186, 7.802, 23.634], [7.244, 6.126, 19.558], [3.038, 9.551, 23.208], [7.03, 2.553, 21.628], [6.993, 0.803, 23.581], [4.915, 7.792, 17.945], [7.0, 0.892, 10.343], [5.408, 6.387, 14.05], [2.997, 7.821, 11.986], [9.704, 6.814, 14.672], [7.915, 9.326, 16.218], [6.635, 3.924, 12.666], [0.695, 0.8, 15.136], [2.997, 10.421, 12.961], [6.273, 0.885, 13.911], [7.628, 5.551, 14.569], [5.246, 9.097, 13.816], [0.185, 5.059, 14.534], [4.3, 9.188, 12.064], [3.922, 4.66, 13.5], [2.509, 9.015, 14.831], [1.987, 5.859, 14.957]]}, "structure_after_r2SCAN": {"cell_angstrom": [10.5, 10.5, 29.0], "elements": "O O O Si O Si Si Si O O O O O O Si O Si Si O O O O O O Si O Si O O Si Si Si O Si O O O Si Si O O O O O O O O Si O O O Si O Si O O O O O O Si O Si O Si O Si O Si O Si O O O O O O O Hf O O O O O O Hf Hf Hf O Hf O Hf O O Hf O O O O O O O O O O Hf O O Hf O O O O Hf O Hf Hf O O O O Hf O Hf O O Hf O O O Hf Hf O O Hf Hf Hf Hf O Hf Hf O O Hf Mg O O O Mg O O O Sr Sr O Mg Mg Sr Sr O", "tags": "1010001111111110011110001100010101011111001110111010111000000010011100001121121121221222111112221212112112221122111122222121122111112122222122211111111111111111", "positions_angstrom": [[6.723, 7.627, 11.235], [4.009, 0.845, 5.96], [1.969, 2.449, 12.287], [4.506, 9.771, 6.075], [3.148, 3.468, 6.428], [2.521, 4.906, 7.024], [3.33, 5.142, 9.989], [9.348, 2.957, 9.478], [4.079, 2.365, 17.283], [4.606, 7.715, 15.523], [10.487, 4.192, 12.726], [7.551, 10.254, 11.819], [2.035, 5.783, 10.678], [7.063, 7.827, 15.278], [2.956, 4.768, 15.653], [4.399, 2.02, 8.32], [7.486, 9.611, 6.267], [4.293, 2.254, 9.922], [4.516, 2.142, 13.034], [3.669, 1.041, 10.8], [8.809, 7.98, 12.51], [7.993, 0.663, 6.125], [10.472, 0.589, 6.51], [8.596, 8.468, 5.852], [7.907, 8.746, 11.424], [6.898, 5.127, 10.183], [9.773, 7.464, 6.408], [3.448, 8.718, 5.364], [9.188, 4.302, 8.538], [3.226, 1.443, 12.412], [3.411, 1.947, 7.023], [5.727, 7.736, 14.302], [0.634, 7.739, 5.519], [0.386, 2.796, 12.107], [2.069, 1.305, 7.681], [10.105, 1.509, 12.772], [0.294, 9.501, 13.474], [1.768, 7.28, 11.311], [10.159, 8.011, 13.359], [8.15, 2.801, 10.552], [2.666, 6.396, 6.316], [0.243, 10.16, 8.905], [8.786, 8.789, 10.029], [3.466, 3.576, 10.352], [0.83, 7.085, 12.646], [9.349, 5.873, 6.335], [5.751, 9.93, 9.927], [10.193, 0.474, 14.04], [0.829, 8.035, 10.253], [8.902, 1.745, 8.404], [5.839, 2.54, 10.383], [9.834, 4.478, 7.049], [4.589, 5.859, 10.732], [6.886, 3.724, 11.052], [0.147, 2.77, 10.402], [1.863, 9.152, 7.204], [10.144, 7.732, 7.985], [6.03, 9.548, 5.494], [9.42, 3.087, 6.244], [0.948, 4.583, 7.198], [9.185, 1.55, 6.803], [3.348, 5.159, 8.381], [6.03, 6.516, 10.315], [7.209, 9.273, 7.829], [2.166, 7.961, 6.09], [2.603, 3.292, 15.036], [10.22, 8.671, 9.313], [4.611, 0.489, 15.739], [1.078, 0.036, 7.566], [4.611, 9.432, 7.673], [5.838, 8.989, 8.627], [5.655, 7.423, 9.016], [2.096, 5.083, 17.02], [6.914, 5.759, 17.184], [2.592, 4.15, 22.932], [6.621, 2.432, 17.349], [9.222, 7.504, 18.872], [5.031, 0.641, 22.982], [10.669, 0.61, 17.562], [4.572, 4.693, 15.856], [2.627, 2.403, 20.975], [1.542, 2.309, 17.302], [2.591, 0.65, 22.928], [7.844, 7.644, 22.933], [1.404, 0.614, 19.311], [6.469, 4.144, 21.459], [1.22, 4.146, 21.456], [9.137, 5.893, 22.556], [1.411, 4.135, 19.291], [8.067, 2.361, 18.795], [6.735, 0.688, 19.307], [2.763, 5.791, 18.877], [6.982, 9.527, 17.237], [5.034, 4.143, 22.983], [6.468, 0.642, 21.46], [10.282, 0.646, 22.984], [2.13, 10.214, 17.002], [2.629, 9.394, 20.974], [10.079, 4.676, 15.697], [10.284, 4.145, 22.982], [9.678, 9.459, 17.21], [1.965, 7.652, 19.166], [10.6, 2.398, 21.166], [3.996, 4.074, 19.14], [9.253, 0.626, 19.108], [9.135, 9.392, 22.558], [10.605, 9.398, 21.169], [5.352, 2.392, 21.169], [8.282, 9.314, 18.844], [6.726, 4.142, 19.338], [7.879, 5.895, 20.973], [10.603, 5.895, 21.163], [4.529, 9.109, 17.972], [5.403, 4.181, 17.689], [6.695, 7.662, 19.23], [10.671, 3.92, 17.339], [9.134, 2.395, 22.559], [5.354, 9.392, 21.166], [7.88, 9.389, 20.975], [7.843, 4.147, 22.929], [2.593, 7.643, 22.926], [5.399, 0.59, 17.696], [2.63, 5.891, 20.97], [2.818, 1.438, 15.8], [4.489, 6.276, 18.062], [5.354, 5.892, 21.166], [1.218, 0.648, 21.459], [9.483, 2.251, 17.242], [3.978, 0.725, 19.166], [9.208, 4.312, 18.67], [2.784, 9.521, 18.822], [2.815, 2.419, 18.925], [10.285, 7.643, 22.979], [8.734, 0.128, 14.632], [1.221, 7.644, 21.454], [6.472, 7.642, 21.459], [3.885, 5.892, 22.555], [3.884, 2.394, 22.558], [5.034, 7.642, 22.983], [8.045, 5.96, 18.912], [3.885, 9.391, 22.557], [7.877, 2.393, 20.976], [7.841, 0.643, 22.929], [5.764, 7.668, 17.23], [7.087, 0.854, 10.321], [5.853, 6.34, 13.55], [3.087, 8.049, 11.691], [9.912, 7.25, 14.732], [8.499, 9.041, 15.768], [6.772, 3.848, 12.6], [0.767, 0.916, 15.18], [3.004, 10.525, 13.09], [6.372, 0.757, 13.999], [7.902, 5.486, 14.695], [5.418, 9.026, 13.37], [0.563, 5.412, 14.147], [4.374, 9.466, 11.731], [4.392, 4.555, 13.16], [2.636, 8.552, 14.497], [2.489, 5.814, 14.508]]}, "run_times": ["melt and quench of 2 cells with the learned potential PET-MAD, 64 runs (160 atoms): 1,977 to 6,755 s each on 4 vCPUs (AMD EPYC, Intel Xeon).", "r²SCAN relaxation, 128 runs (160 atoms): 87 to 1,146 s each on 16 vCPUs (AMD EPYC, Intel Xeon).", "HSE06 single point, 4 runs (160 atoms): 406 to 487 s each on 16 vCPUs (AMD EPYC)."]}